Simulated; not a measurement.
{"formula": "ThSb", "space_group": "Fm-3m", "property": "plasma frequency and Fermi velocity", "method": {"name": "r²SCAN+rVV10", "program": "The DFT code and BoltzTraP2 26.3.1", "known_error": "In our tests on 28 metals, its plasma frequencies missed the measured ones by 13% in the median and were mostly too high, most of all in the magnets Fe and FeSn, at 1.7 and 2.6 times the measured."}, "notes": ["BoltzTraP2 interpolated the bands from 120 irreducible k-points. The sums over the Fermi surface are at 300 K, without spin–orbit coupling. The plasma frequency is Drude's, unscreened. All electrons are taken to have one mean free path λ, which isn't calculated. Correlations that make electrons heavier are left out."], "structure": {"cell": {"a": 6.351}, "sites": [["Th", "4a", 0, 0, 0], ["Sb", "4b", 0.5, 0.5, 0.5]], "relaxed_in": "r²SCAN+rVV10", "starting_structure": "a measured one from the Crystallography Open Database"}, "values": {"plasma_frequency_eV": 4.93, "rms_fermi_velocity_1e5_m_per_s": 6.23, "resistivity_times_mean_free_path_1e-16_ohm_m2": 13.6}, "ground_state": {"method": "r²SCAN+rVV10", "program": "dft", "energy_above_hull_meV_per_atom": 0, "magnetic_order": "none"}, "run_times": {"this_property": ["r²SCAN+rVV10 single point with band energies, 3 runs (2 atoms, 9×9×9 k-mesh): from 3 s (bands at 56 k-points) to 7 s (bands at 320 k-points) on 4 vCPUs (AMD EPYC), summing to 15 s.", "BoltzTraP2, band interpolation and Boltzmann transport, 2 runs (2 atoms, 3 bands): 8 s (56 irreducible k-points) and 10 s (120 irreducible k-points) on 4 vCPUs (AMD EPYC).", "Together these used 2.2 vCPU-minutes."]}}